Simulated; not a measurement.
{"formula": "Pd2In3", "space_group": "P-3m1", "property": "relaxed structure and ground state", "method": {"name": "SCAN", "program": "VASP 6.6.1", "in_general": "The crystal is relaxed with density functional theory in VASP, a plane-wave PAW code, using SCAN, a meta-GGA functional, with spin. DFT starts from a learned potential's guess (PET-MAD or PET-OMat) where that lies near the starting structure, and from the starting structure too where the guess goes far. A few collinear magnetic orders are tried wherever a moment survives, and the relaxation keeps the starting symmetry unless such an order lowers it. All this is at 0 K, for perfectly ordered crystals, without zero-point energy, spin–orbit coupling, a Hubbard U or long-range dispersion forces. VASP gives the energies, forces and stresses, and our own optimiser moves the atoms and the cell, with the stress corrected for the finite cutoff."}, "values": {"volume_Å3_per_atom": 19.67, "density_g_per_cm3": 9.41, "formation_energy_eV_per_atom": -0.556, "band_gap_eV": 0.0, "magnetic_order": "none"}, "structure": {"cell": {"a": 4.528, "c": 5.537}, "sites": [["Pd", "2d", "1/3", "2/3", 0.1505], ["In", "1a", 0, 0, 0], ["In", "2d", "1/3", "2/3", 0.6444]], "relaxed_in": "SCAN", "starting_structure": "a calculated one from the Materials Project", "before_relaxation": {"space_group": "P-3m1", "cell": {"a": 4.561, "c": 5.564}, "sites": [["Pd", "2d", "1/3", "2/3", 0.15], ["In", "1a", 0, 0, 0], ["In", "2d", "1/3", "2/3", 0.6449]]}}, "notes_on_the_results": {"notes": ["Relaxed Pd₂In₃: space group P-3m1, 5 atoms in the primitive cell, 19.67 Å³ per atom, 9.41 g/cm³", "Neighbours: Pd has 8 In at 2.73 to 2.85 Å and 3 Pd at 3.10 Å. In1 has 6 Pd at 2.74 Å and 6 In at 3.27 Å. In2 has 5 Pd (1 at 2.73, 1 at 2.80 and 3 at 2.85 Å) and 6 In (3 at 3.06 and 3 at 3.27 Å).", "Formation energy: −0.556 eV per atom, from fcc Pd (space group Fm-3m, ferromagnetic in SCAN, unlike the real metal) and tetragonal In (space group I4/mmm).", "Magnetism: no moments. No lower state came from starting with parallel spins.", "Band gap (SCAN): none, so it is a metal. The density of states at the Fermi level, averaged over about 0.1 eV, is 0.26 per eV per atom."]}, "run_times": {"this_calculation": ["VASP, SCAN single point, 4 runs (5 atoms): from 2.0 min (4×4×4 k-mesh, spin-polarised, light settings) to 4.6 min (525 k-points) on 4 vCPUs (AMD EPYC), summing to 13 min.", "The learned potential PET-OMat, finite-difference Hessian to precondition DFT's relaxation, 2 runs (5 atoms): 8 to 9 s each on 4 vCPUs.", "VASP, SCAN relaxation, 2 runs (5 atoms): 2.5 min (243 k-points, 3 steps) and 4.1 min (525 k-points, 4 steps) on 16 vCPUs (Intel Xeon).", "VASP, SCAN single point with band energies (5 atoms, 525 k-points, bands at 131 k-points): 4.0 min on 16 vCPUs (Intel Xeon).", "Together these used 3.7 vCPU-hours."]}}